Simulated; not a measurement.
{"material": "Ia-3 Lu₂O₃(110) on Im-3m Fe(110)", "what": "A dielectric film's permittivity, and the inverse capacitance of its ideal interface, calculated in r²SCAN+rVV10", "check_against_measurements": "The interface capacitance from this method failed its check against measurements, so it is only an ideal, abrupt interface's and shouldn't be taken for a real device's. On six measured capacitors it did worse than guessing, being about 60 m²/F too low for two of amorphous Al₂O₃, for which sapphire stood in, and from 7 too low to 9 too high for the others. The permittivities were far better than guessing, but also missed the bars that were set beforehand: the static one through a few crystals with soft modes, and the electronic one narrowly.", "cell": {"method": "Both lattices are from r²SCAN+rVV10 in VASP, and the electrode is strained to fit the film. This is the pair's smallest fit, whose faces needn't be those that would grow. The learned potential PET-MAD, with D3's dispersion, relaxed 32 placings and chose the endings and how the two lie. The potential has no spin, so it held the electrode rigid, with stand-ins for any Fe or Co. r²SCAN+rVV10 in our DFT code then relaxed the stack to 0.01 eV/Å, within any symmetry that it nearly had, and with the electrode's last 3 Å held where that potential left it. In DFT the electrode started as a ferromagnet. It wasn't searched for unstable modes, and nothing tests whether the two would react.", "film": {"bulk_lattice_lengths_A": [10.239, 10.239, 10.239], "atoms": 140, "thickness_between_outer_atoms_A": 24.3, "plane_at_the_interface_before_relaxing": "4 O and 3 Lu"}, "electrode": {"bulk_lattice_lengths_A": [2.855, 2.855, 2.855], "atoms": 60, "thickness_between_outer_atoms_A": 8.3, "plane_at_the_interface_before_relaxing": "12 Fe", "strain_in_the_plane": "+3.5% and +3.5%"}, "shortest_distance_across": "1.94 Å, from the electrode's Fe to the film's O"}, "definitions": "The permittivity is along the film's normal. For a film of thickness t, 1/C per area is t/(ε ε₀) plus this one interface's inverse capacitance, and a capacitor's other interface adds its own. t counts from where the film would begin if all its atoms had the density of its middle, and each Å by which that plane is moved into the film adds 11.29/ε m²/F. A negative value only means that the film acts thinner than t. The added oxide thickness is the same quantity in Å of SiO₂. The electrode's imperfect screening is included. A small part of that, the Fermi level's rise within its bands, was worked out from its levels outside the program. Here t counts from 0.97 Å above the electrode's highest atom. Our DFT code's own output counts t from the input's dielectric_boundary, midway between the two sides, and lacks that small part, so it prints another value.", "with_relaxed_ions": {"method": "r²SCAN+rVV10, with holes drawn in by a charged sheet over the film. The ions relax in its field, at 0 K, with the film free along its normal and in shear but clamped in its plane. Constant forces cancel those that the first relaxation left.", "program": "our DFT code", "no_value": "It ran out of memory."}, "with_frozen_ions": {"method": "r²SCAN+rVV10, on 3×3 k-points with 0.15 eV of Gaussian smearing. A charged sheet over the film draws in 3×10¹² holes per cm², and the values come from a straight line through the potential's change in the film. The ions are frozen. Electrons were tried first, with frozen ions, and gave no value.", "program": "Our DFT code (PAW, 500 eV)", "known_error": "The permittivity was 5% too high on average, against 36 measured crystals. This inverse capacitance wasn't compared with measurements. A k-mesh twice as fine moved it by up to 0.3 m²/F on ten electrodes. VASP repeated it within 0.5 on five of the six stacks that had a value in both codes.", "moment_of_the_cell_bohr_magnetons": 166.6, "errors_from_the_lines_bend_and_any_leak_alone": {"permittivity": 0.004, "inverse_capacitance_m2_per_F": 0.04}, "electronic_permittivity": 3.93, "inverse_interface_capacitance_m2_per_F": -0.7, "added_oxide_thickness_A": -0.3}, "bulk_crystal": {"method": "The dielectric response of the film's bulk crystal in r²SCAN+rVV10, along the film's normal, at 0 K and in a fixed cell", "program": "our DFT code", "known_error": "Against measurements, the electronic value was 5% too high on average (41 crystals). The static one was a median of 5% off (43), but up to 60% too high where a mode is soft, and over three times too high in rutile.", "pressure_at_this_lattice_GPa": 4.4, "static_permittivity": 11.8, "electronic_permittivity": 3.94}, "structure": {"about": "As relaxed above. The first 140 atoms are the film's.", "cell_in_the_plane_A": [[8.868, 0.0], [-2.956, 8.36]], "symbols": "Lu O O O Lu Lu O O O Lu O Lu O O Lu Lu O O Lu O Lu O O O Lu Lu O O O Lu O Lu O O Lu Lu O O Lu O Lu O O O Lu Lu O O O Lu O Lu O O Lu Lu O O Lu O Lu O O O Lu Lu O O O Lu O Lu O O Lu Lu O O Lu O Lu O O O Lu Lu O O O Lu O Lu O O Lu Lu O O Lu O Lu O O O Lu Lu O O O Lu O Lu O O Lu Lu O O Lu O Lu O O O Lu Lu O O O Lu O Lu O O Lu Lu O O Lu O Fe Fe Fe Fe Fe Fe Fe Fe Fe Fe Fe Fe Fe Fe Fe Fe Fe Fe Fe Fe Fe Fe Fe Fe Fe Fe Fe Fe Fe Fe Fe Fe Fe Fe Fe Fe Fe Fe Fe Fe Fe Fe Fe Fe Fe Fe Fe Fe Fe Fe Fe Fe Fe Fe Fe Fe Fe Fe Fe Fe", "positions_A": "7.62 1.02 40.16; 2.30 3.80 40.22; -0.92 5.18 40.21; 0.89 1.03 40.15; -1.65 7.23 39.95; 4.24 3.09 39.93; 0.40 7.59 39.83; 4.94 7.38 39.87; 5.51 1.39 40.03; 1.18 5.56 39.76; 5.21 4.34 38.61; 1.32 2.44 38.62; 7.90 2.23 38.47; 2.52 6.61 38.32; 1.55 8.56 38.37; 7.39 4.40 38.28; 3.46 2.18 38.21; -1.97 6.54 37.96; 4.63 6.38 37.99; 0.69 4.50 37.95; 4.66 3.22 36.63; 0.50 7.57 36.59; 1.04 1.50 36.61; 5.50 1.14 36.51; 7.63 1.56 36.39; 1.69 5.74 36.41; 4.97 7.78 36.32; 6.76 3.67 36.25; 3.81 5.18 36.24; -1.62 7.71 36.16; 0.85 4.42 34.91; 4.29 0.37 34.85; 3.71 2.57 34.81; 6.66 6.20 34.66; 1.51 2.33 34.60; 4.47 6.50 34.57; 2.28 6.82 34.50; 8.19 2.08 34.34; -1.26 4.28 34.33; 2.17 0.25 34.26; 1.70 5.33 32.99; 5.11 7.82 32.90; 5.11 0.98 32.90; 3.96 5.23 32.82; 4.27 3.08 32.74; -1.63 7.29 32.74; 6.39 3.52 32.66; 2.00 3.18 32.59; -0.42 5.47 32.57; 7.23 1.42 32.49; -0.68 8.52 31.23; 4.27 6.64 31.15; 2.01 6.44 31.14; -0.42 2.47 30.99; 7.42 4.42 30.90; 4.47 0.24 30.91; 6.40 6.37 30.82; 3.97 2.39 30.67; 1.71 2.20 30.66; 6.65 0.32 30.58; -1.25 7.42 29.31; 6.40 3.37 29.23; 3.98 5.66 29.22; -0.41 5.32 29.15; 1.71 5.75 29.06; 7.61 1.56 29.06; 2.01 3.60 28.98; 0.87 7.85 28.91; 0.87 1.02 28.90; 4.27 3.51 28.82; 3.81 8.60 27.55; 7.24 4.56 27.47; -2.21 6.76 27.46; 3.69 2.01 27.31; 4.47 6.51 27.23; 1.51 2.33 27.22; -0.67 2.65 27.14; 2.27 6.26 26.99; 1.70 8.46 26.98; 5.12 4.42 26.90; 7.61 1.15 25.63; 2.15 3.64 25.55; -0.80 5.17 25.54; 1.01 1.06 25.47; -1.64 7.27 25.39; 4.27 3.11 25.39; 0.48 7.70 25.31; 4.96 7.37 25.23; 5.49 1.29 25.23; 1.32 5.60 25.14; 5.24 4.34 23.87; 1.31 2.46 23.79; 7.91 2.27 23.77; 2.54 6.65 23.64; 4.47 0.24 23.55; -1.44 4.42 23.55; 3.44 2.20 23.46; -1.94 6.57 23.32; 4.66 6.39 23.31; 0.74 4.50 23.22; 4.66 3.24 21.96; 0.49 7.55 21.89; 1.02 1.49 21.86; 5.50 1.14 21.81; 7.63 1.58 21.69; 1.70 5.74 21.71; 4.97 7.79 21.63; 6.79 3.68 21.54; 3.82 5.21 21.55; -1.64 7.69 21.46; 0.86 4.43 20.18; 4.28 0.39 20.14; 3.72 2.59 20.11; 6.64 6.20 19.94; 1.52 2.33 19.87; 4.46 6.53 19.89; 2.27 6.84 19.78; 8.20 2.09 19.59; -1.25 4.29 19.63; -0.80 8.59 19.58; 1.72 5.35 18.26; 5.07 7.84 18.18; 5.16 1.01 18.23; 3.97 5.25 18.16; 4.33 3.12 18.05; -1.67 7.31 17.99; 6.45 3.55 17.90; 2.05 3.23 17.90; -0.41 5.51 17.86; 7.26 1.44 17.68; -0.67 8.69 16.76; 4.25 6.65 16.49; 2.03 6.42 16.36; -0.39 2.48 16.15; -1.39 4.51 16.25; 1.43 8.53 16.38; 6.32 6.31 16.10; 4.11 2.38 16.01; 1.80 2.22 16.06; 6.59 0.29 15.89; 3.55 4.19 6.00; 2.07 4.19 7.94; 3.55 4.19 9.88; 2.07 4.21 11.80; 3.50 4.38 13.74; 2.07 6.28 6.00; 0.59 6.28 7.94; 2.10 6.28 9.94; 0.63 6.31 11.88; 1.85 6.26 14.30; 3.55 0.01 6.00; 2.07 0.01 7.94; 3.60 0.01 9.89; 2.04 0.03 11.74; 3.45 0.03 13.61; 2.07 2.10 6.00; 0.59 2.10 7.94; 2.07 2.10 9.90; 0.45 2.10 11.80; 2.08 2.22 13.40; 0.59 4.19 6.00; -0.88 4.19 7.94; 0.60 4.20 9.86; -0.87 4.22 11.77; 0.55 4.20 13.71; -0.88 6.28 6.00; 6.51 6.28 7.94; -0.87 6.30 9.89; 6.51 6.29 11.83; -0.89 6.23 13.77; 0.59 0.01 6.00; 7.98 0.01 7.94; 0.54 0.01 9.89; 7.97 0.00 11.99; 0.81 0.09 13.74; 7.98 2.10 6.00; 6.51 2.10 7.94; 7.92 2.11 9.89; 6.48 2.09 12.01; 8.14 2.12 14.16; 6.51 4.19 6.00; 5.03 4.19 7.94; 6.49 4.21 9.87; 5.00 4.23 11.82; 6.55 4.05 13.57; 5.03 6.28 6.00; 3.55 6.28 7.94; 4.99 6.28 9.92; 3.54 6.31 12.02; 5.30 6.20 13.85; 6.51 0.01 6.00; 5.03 0.01 7.94; 6.52 0.00 9.94; 5.07 0.01 11.89; 6.38 0.13 13.97; 5.03 2.10 6.00; 3.55 2.10 7.94; 5.09 2.11 9.89; 3.67 2.11 11.76; 4.73 2.26 14.15"}, "run_times": ["structure search with the learned potential PET-MAD and D3 (200 atoms): 342 s on 16 vCPUs (AMD EPYC).", "r²SCAN+rVV10 relaxation of the stack in our DFT code (200 atoms): 4,384 s on 60 vCPUs (Intel Xeon).", "r²SCAN+rVV10 gating of the stack with frozen ions in our DFT code, 2 runs (200 atoms): 2,842 to 2,984 s each on 60 vCPUs (Intel Xeon).", "r²SCAN+rVV10 gating of the stack in our DFT code, with no result: 6,020 s on 60 vCPUs (Intel Xeon).", "r²SCAN+rVV10 dielectric response of the bulk crystal in our DFT code (40 atoms): 186 s on 32 vCPUs (AMD EPYC)."]}